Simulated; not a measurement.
{"material": "amorphous As₂₁Ge₁₇Te₆₂", "family": "infrared chalcogenide glasses", "design": {"base": "Te", "second": "Ge", "second_percent": 17, "third": "As", "third_percent": 21, "fourth": null, "fourth_percent": 0}, "nominal_atomic_percent": {"As": 21.0, "Ge": 17.0, "Te": 62.0}, "method": "One cell of this glass, which learned potentials quenched from the melt and DFT then relaxed. One cell's values scatter about the glass's. The melts were cooled under a load, which was chosen to bring six trial glasses near their measured densities. So fast a quench leaves more disorder than a real glass has, and the composition may really crystallise or unmix. VASP then calculated the cells in r²SCAN+rVV10 at one k-point, without spin. A cell counts as relaxed if no force is over 0.15 eV/Å. A learned potential proposes how the ions follow a strain or a field, and directions in which it slides are pinned. That can leave one cell's modulus a fifth too high. The moduli are Voigt's averages, an upper bound. Neighbours are counted within 0.4 Å of the sum of their covalent radii but not across four-membered rings, and their means are over the atoms. The mean bond length averages each kind of bond's median. The formation energy is from the elements' crystals and molecules, whose runs had their own cutoff and k-meshes, with no correction. The electrons' responses are plain r²SCAN's. The spectrum is of independent electrons on a finer mesh, with the empty bands raised by HSE06's shift. Tauc's line is fitted where α is 100,000 to 400,000 per cm. The index is at 1550 nm, from that spectrum alone. The index leaves out the defects' absorption, below the Tauc gap or under 0.25 eV in r²SCAN. A nearly gapless cell's index can be a fifth from the others'.", "check_against_measurements": {"summary": "Against measurements on chalcogenide films and glasses, this method's mean error, and its root-mean-square error in a change, were: density 3% low and 4% (32 cases, and 1 with no value); Young's modulus 14% low and 20% (32 cases); index 7% high and 11% (18 cases); dielectric constant κ 4% high and 24% (8 cases, and 2 with no value); Tauc gap 22% low and 29% (27 cases). Over amorphous materials of all sorts, they were 1% high and 2% for 50 bond lengths, and 1% high and 13% for 53 coordination numbers. Between like materials the Tauc gap did no better than predicting no change. There were too few cases to judge dielectric constant κ. No formation energy or thermal conductivity was compared.", "properties": {"density": {"bar": "met", "least_change_taken_as_resolved": "10%"}, "Young's modulus": {"bar": "missed, with an error in a change of 20%, against a bar of 13% and 44% for predicting no change", "least_change_taken_as_resolved": "22%"}, "refractive index": {"bar": "missed, with an error in a change of 11%, against a bar of 3.5% and 22% for predicting no change", "least_change_taken_as_resolved": "13%"}, "mean bond length": {"bar": "missed, with an error in a change of 2.7% among films, against a bar of 2% and 22% for predicting no change", "least_change_taken_as_resolved": "4%"}, "mean coordination number": {"bar": "missed, with an error in a change of 13% (15% among films), against a bar of 10% and 69% for predicting no change", "least_change_taken_as_resolved": "17%"}}, "failed": {"Tauc gap, between like materials": "an error in a change of 29%, against a bar of 9% and 24% for predicting no change"}}, "atoms_in_the_cell": {"As": 22, "Ge": 17, "Te": 63}, "density_g_per_cm3": 5.377, "youngs_modulus_gpa": 21.835, "mean_coordination": 2.667, "mean_bond_length_angstrom": 2.683, "formation_energy_ev_per_atom": 0.086, "refractive_index": 4.532, "tauc_gap_ev": 0.561, "bulk_modulus_gpa": 17.105, "shear_modulus_gpa": 8.481, "hse06_gap_between_levels_at_gamma_ev": 0.556, "failures": ["It gave no response to a field. The electrons didn't reach self-consistency."], "structure_from_the_learned_potential": {"cubic_cell_side_angstrom": 14.897, "positions_angstrom": {"As": [[9.221, 9.957, 13.059], [10.935, 13.199, 9.644], [2.261, 4.269, 4.204], [13.666, 5.477, 5.911], [3.634, 0.471, 13.054], [10.489, 2.929, 6.023], [1.063, 6.44, 6.376], [5.578, 4.258, 0.578], [12.978, 0.123, 5.829], [7.195, 6.412, 3.27], [12.134, 9.037, 4.951], [5.117, 11.573, 4.631], [1.9, 4.861, 8.068], [10.797, 0.139, 11.322], [8.651, 12.962, 3.532], [5.177, 13.67, 1.66], [6.846, 13.296, 5.193], [13.918, 5.266, 13.36], [10.24, 8.87, 3.319], [14.874, 1.732, 6.013], [7.395, 12.429, 1.423], [0.216, 7.847, 8.247]], "Ge": [[8.132, 5.132, 10.281], [8.65, 14.177, 12.233], [11.166, 13.677, 0.046], [4.089, 12.545, 10.728], [8.633, 10.55, 4.135], [12.408, 2.741, 0.549], [11.284, 1.397, 7.838], [1.261, 2.567, 10.56], [7.588, 1.474, 8.742], [2.634, 12.069, 14.127], [13.359, 11.23, 8.077], [9.282, 8.357, 11.199], [0.023, 13.829, 12.076], [5.974, 7.047, 12.834], [9.388, 5.311, 14.139], [7.134, 4.493, 6.895], [12.034, 10.211, 14.139]], "Te": [[2.126, 6.819, 11.524], [12.012, 12.823, 12.655], [7.551, 8.473, 14.46], [7.03, 4.346, 12.991], [12.839, 6.536, 2.161], [5.521, 9.56, 6.297], [7.951, 2.303, 5.734], [5.893, 3.73, 9.042], [0.807, 8.138, 3.358], [5.798, 13.521, 9.025], [2.975, 2.976, 12.647], [11.739, 7.537, 14.703], [11.45, 11.306, 6.155], [5.551, 5.719, 5.228], [9.184, 5.766, 7.817], [7.998, 11.734, 11.465], [12.808, 9.771, 10.212], [10.532, 6.152, 11.661], [5.513, 0.923, 0.161], [3.515, 2.893, 2.345], [7.767, 4.165, 2.001], [0.447, 10.1, 6.86], [5.543, 0.214, 3.831], [2.267, 14.399, 10.492], [13.605, 3.433, 7.586], [10.849, 3.034, 13.425], [9.622, 14.135, 7.591], [9.839, 2.479, 9.874], [0.043, 3.163, 14.699], [1.926, 14.304, 4.352], [11.212, 1.173, 4.173], [3.416, 10.271, 1.031], [2.23, 14.438, 7.12], [10.28, 9.408, 9.077], [3.167, 3.196, 6.445], [12.888, 0.26, 1.302], [3.88, 8.898, 12.452], [6.915, 7.675, 10.338], [3.79, 12.138, 7.292], [12.642, 6.982, 7.82], [0.734, 7.161, 14.093], [3.327, 10.191, 9.951], [2.385, 10.401, 3.581], [13.932, 1.425, 11.551], [14.282, 13.162, 4.443], [11.47, 4.174, 2.55], [13.55, 13.673, 9.061], [14.44, 11.138, 0.148], [1.576, 14.44, 14.587], [14.722, 4.911, 10.862], [8.127, 10.396, 6.71], [10.924, 11.43, 1.395], [13.579, 9.827, 2.848], [6.603, 0.56, 11.279], [4.615, 6.692, 0.989], [8.764, 14.746, 14.824], [5.064, 12.236, 13.141], [14.82, 3.061, 3.776], [0.873, 10.803, 12.621], [2.134, 5.145, 0.883], [6.433, 10.116, 2.742], [3.534, 6.815, 8.743], [9.444, 6.723, 4.597]]}}, "structure_relaxed_by_dft": {"cubic_cell_side_angstrom": 14.997, "positions_angstrom": {"As": [[9.304, 9.999, 13.017], [10.912, 13.207, 9.539], [2.327, 4.209, 4.291], [13.791, 5.486, 5.792], [4.009, 0.701, 13.216], [10.442, 2.953, 6.048], [1.084, 6.446, 6.4], [5.957, 4.432, 0.608], [12.926, 0.174, 5.615], [7.131, 6.741, 3.621], [12.171, 9.103, 4.867], [4.923, 11.554, 4.384], [1.855, 4.834, 8.108], [10.758, 0.076, 11.2], [8.489, 13.274, 3.776], [5.265, 13.908, 1.57], [6.517, 13.263, 5.294], [14.056, 5.405, 13.55], [10.216, 9.042, 3.312], [14.912, 1.66, 6.073], [7.513, 12.718, 1.532], [0.192, 7.764, 8.335]], "Ge": [[7.894, 5.161, 10.424], [8.671, 14.209, 12.199], [11.28, 13.882, 14.962], [4.212, 12.539, 10.924], [8.653, 10.803, 4.222], [12.577, 2.826, 0.49], [11.338, 1.28, 7.74], [1.258, 2.473, 10.86], [7.507, 1.305, 8.77], [2.924, 12.298, 14.84], [13.395, 11.204, 8.003], [9.247, 8.371, 11.156], [0.773, 14.251, 12.608], [5.796, 7.216, 12.896], [9.639, 5.415, 14.079], [7.111, 4.327, 7.009], [12.451, 10.745, 14.852]], "Te": [[2.138, 6.818, 11.599], [12.08, 12.477, 12.877], [7.573, 8.612, 14.411], [7.242, 4.264, 13.223], [12.416, 6.834, 1.719], [5.429, 9.371, 5.824], [7.936, 2.223, 5.676], [5.826, 3.616, 9.185], [0.187, 7.542, 2.862], [5.695, 13.545, 8.997], [3.257, 3.143, 12.646], [11.911, 8.251, 14.282], [11.484, 11.301, 6.13], [5.551, 5.811, 5.525], [9.297, 5.313, 8.071], [8.099, 11.749, 11.416], [12.655, 9.763, 10.107], [10.576, 6.177, 11.585], [5.797, 1.14, 0.198], [3.686, 3.05, 2.38], [8.01, 4.713, 2.166], [0.487, 10.042, 6.994], [5.204, 0.122, 3.92], [2.45, 14.481, 10.608], [13.652, 3.502, 7.525], [11.176, 3.209, 13.367], [9.624, 14.166, 7.47], [9.882, 2.289, 9.895], [0.099, 3.446, 14.993], [1.877, 14.179, 4.309], [11.221, 1.457, 3.929], [3.341, 9.536, 1.154], [2.028, 14.201, 7.079], [10.145, 9.444, 8.961], [3.076, 3.068, 6.545], [13.065, 0.354, 1.218], [3.702, 9.077, 12.586], [6.834, 7.72, 10.331], [3.788, 12.044, 7.402], [12.719, 7.001, 7.716], [0.83, 7.29, 14.19], [3.472, 10.223, 9.976], [2.665, 8.943, 3.743], [14.128, 1.165, 12.066], [14.169, 13.405, 4.156], [11.612, 4.073, 2.576], [13.485, 13.681, 8.854], [14.948, 11.067, 0.57], [1.988, 14.952, 14.893], [14.761, 4.784, 11.072], [7.809, 10.539, 6.719], [11.02, 11.91, 1.708], [14.141, 10.07, 3.351], [6.6, 0.517, 11.316], [4.817, 6.869, 0.962], [8.97, 0.073, 14.704], [5.176, 12.353, 13.35], [0.008, 2.959, 3.822], [0.88, 11.606, 12.911], [2.314, 5.361, 0.937], [6.538, 10.379, 2.604], [3.539, 6.742, 8.823], [9.405, 7.095, 4.913]]}}, "run_times": ["melt and quench on a learned NEP in LAMMPS, and an anneal on PET-MAD-S 1.6, 6 runs (98 to 102 atoms): 2,488 to 2,569 s each on 4 vCPUs (AMD EPYC).", "r²SCAN+rVV10 relaxation in VASP, 6 runs (98 to 102 atoms): 1,116 to 2,278 s each on 16 vCPUs (AMD EPYC, Intel Xeon).", "r²SCAN response to a field in VASP, 3 runs (98 to 102 atoms): 2,344 to 4,785 s each on 16 vCPUs (AMD EPYC, Intel Xeon).", "r²SCAN+rVV10 force constants in VASP, 3 runs (98 to 102 atoms): 533 to 897 s each on 16 vCPUs (AMD EPYC).", "r²SCAN+rVV10 elastic constants in VASP, 6 runs (98 to 102 atoms): 894 to 1,615 s each on 16 vCPUs (AMD EPYC, Intel Xeon).", "HSE06 levels in VASP, 4 runs (98 to 102 atoms): 216 to 354 s each on 16 vCPUs (AMD EPYC, Intel Xeon).", "r²SCAN optical spectrum in VASP, 4 runs (98 to 102 atoms): 773 to 883 s each on 16 vCPUs (AMD EPYC, Intel Xeon).", "r²SCAN response to a field in VASP, with no result: 6,803 s on 16 vCPUs (Intel Xeon)."]}